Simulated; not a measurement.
{"formula": "Sc2MgHfP4", "space_group": "P2/m", "property": "orbital make-up of the electronic states", "method": {"name": "r²SCAN, with Löwdin's projections of the states", "program": "our DFT code", "known_error": "In our tests on 61 crystals, our DFT code and VASP agreed within 0.05 eV on a centre and 1 point on a share nine times in ten, but another choice of orbitals often changes a share by 10 to 60% of itself, and typically moves a centre by 0.1 eV, or by 0.3 for an early metal's d and 0.7 for a metal's p."}, "notes": ["Our DFT code projects the states on free atoms' orbitals, made orthogonal by Löwdin's method, and our own script averages over energy, so counts and shares are approximate.", "A shell's centre is the mean energy of the middle 80% of its filled states, over all its element's atoms, and its marks are the means around their 10% and 90% points. Its count includes its share of the bonds, so a formally empty shell has one too.", "Energies are from the Fermi level, and states are counted down to −17 eV. A shell may have gaps between its marks, so its centre is a mean and needn't be a level. Weight in a distant band can pull a mark far out, and the centre too.", "Densities of states are of both spins, and are converged to about 5%, except beside narrow peaks and in dips. Those at the Fermi level are averaged over about 0.1 eV, so beside a steep edge they take in its tail.", "The rest of the states lies in shells that aren't named, such as most elements' outer s, or in no orbital, as between the atoms. Most metals' empty p shells aren't projected on, so their neighbours' counts and shares take in part of that weight.", "The d shell of Sc is wide enough to take in part of the neighbours' states, so its weight in the filled states and at the Fermi level can be too high.", "These states are calculated without spin–orbit coupling, which would split Hf 5d."], "values": {"filled_shells": {"Sc 3d": {"electrons_per_atom": 1.8, "centre_eV": null, "lower_mark_eV": null, "upper_mark_eV": -1.0}, "Hf 5d": {"electrons_per_atom": 2.9, "centre_eV": null, "lower_mark_eV": null, "upper_mark_eV": -1.3}, "P 3p": {"electrons_per_atom": 4.2, "centre_eV": -2.66, "lower_mark_eV": -4.5, "upper_mark_eV": -1.0}}, "states_at_the_fermi_level_per_eV_per_atom": 0.11, "mean_states_per_eV_per_atom_in_ranges_from_the_fermi_level": {"−1.5 to 0 eV": 0.41, "−0.3 to 0 eV": 0.13, "0 to 0.3 eV": 0.11, "0 to 1.5 eV": 0.21}, "shares_at_the_fermi_level_percent": {"P 3p": 47, "Sc 3d": 28, "Hf 5d": 20, "the rest": 5}, "states_at_the_fermi_level_per_eV_per_atom_of_its_element": {"Sc 3d": 0.13, "Hf 5d": 0.18, "P 3p": 0.11}}, "structure": {"cell": {"a": 6.491, "b": 3.748, "c": 6.517, "beta": 109.49}, "sites": [["Sc", "1a", 0, 0, 0], ["Sc", "1f", 0, 0.5, 0.5], ["Mg", "1e", 0.5, 0.5, 0], ["Hf", "1g", 0.5, 0, 0.5], ["P", "2m", 0.2513, 0, 0.7464], ["P", "2n", 0.2517, 0.5, 0.2543]], "relaxed_in": "r²SCAN", "starting_structure": "a calculated one from the Alexandria database"}, "ground_state": {"method": "r²SCAN", "program": "our DFT code", "energy_above_hull_meV_per_atom": 44, "magnetic_order": "none"}, "notes_on_the_results": {"notes": ["Part of Sc 3d lies far down, among the s bands, which pull its lower mark down to −7.8 eV, and can pull its centre too, which comes out at −2.67 eV, so neither is given as a value.", "Part of Hf 5d lies far down, among the s bands, which pull its lower mark down to −9.3 eV, and can pull its centre too, which comes out at −3.56 eV, so neither is given as a value.", "Within 1.5 eV of the Fermi level the density of states, per eV and atom and averaged over about 0.1 eV, is highest (0.94) at the lower end of that range. Within 1.5 eV of the Fermi level it is lowest (0.11) at +0.05 eV."]}, "run_times": {"this_property": ["Our DFT code, r²SCAN single point with density of states (8 atoms, 360 k-points, 2,178-point k-mesh for the density of states): 27 s on 16 vCPUs (AMD EPYC)."]}}